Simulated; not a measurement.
{"formula": "Ta10Ge7", "space_group": "P-31m", "property": "relaxed structure and formation energy", "method": {"name": "r²SCAN", "program": "dft", "known_error": "On alloys and other crystals with few anions or none in our tests, it missed measured formation enthalpies by 0.05 eV per atom and volumes by 1.5% on average. Its competing phases and elements may have used any of our builds. Put on one zero, their energies agreed within 0.13 meV per atom in nine of ten, but about one magnetic run in fifty ended in another state."}, "notes": ["A learned potential took the relaxation's first steps, and DFT finished it. No distortion of lower symmetry was looked for, except any that an order of spins or orbitals brings, so the crystal may be unstable against one.", "The values with spin–orbit coupling rest on a further run, with no atom moved. All the others leave it out.", "The hull is built from a list of measured and predicted phases of these elements, in the same method. Most of those were relaxed by a learned potential and then loosely by DFT, which in a few left the potential's cell as it was.", "In our tests the cohesive energies of 22 transition metals missed by 0.4 eV per atom on average, and a compound carries its elements' errors in proportion.", "The states at the Fermi level are averaged over about 0.1 eV.", "A label such as Ta1 counts that element's sites, in the structure's order.", "The formation energy is relative to bcc Ta and diamond Ge.", "Our list of phases has no other structure of this formula, so none was compared."], "values": {"formation_energy_eV_per_atom": -0.342, "energy_above_hull_meV_per_atom": 52, "cohesive_energy_eV_per_atom": 6.62, "band_gap_eV": 0.0, "states_at_fermi_level_per_eV_per_atom": 0.46, "unenhanced_sommerfeld_coefficient_mJ_per_K2_per_mol_of_atoms": 1.1, "density_g_per_cm3": 13.73, "volume_Å3_per_atom": 16.49, "magnetic_order": "none", "formation_energy_with_spin_orbit_eV_per_atom": -0.347, "band_gap_with_spin_orbit_eV": 0.0, "states_at_fermi_level_with_spin_orbit_per_eV_per_atom": 0.43, "dimensions_of_bonding": 3, "is_polar": false, "nearest_neighbours_Å": {"Ta–Ge": 2.52, "Ta–Ta": 2.69}, "neighbours": {"Ta1": "8 Ta (2 at 2.69 and 6 at 3.26 Å) and 6 Ge at 2.73 Å", "Ta2": "8 Ta (2 at 2.69 and 6 at 3.14 Å) and 6 Ge at 2.76 Å", "Ta3": "6 Ge at 2.52 to 2.98 Å and 10 Ta at 3.14 to 3.61 Å", "Ge1": "6 Ta at 2.52 Å [octahedron]", "Ge2": "9 Ta at 2.68 to 2.98 Å and 1 Ge at 3.12 Å"}, "lowest_mixture_of_other_formulas": [{"formula": "Ta5Ge3", "space_group": "I4/mcm", "share_of_atoms": 0.941, "formation_energy_eV_per_atom": -0.418, "structure_is_from": "our own calculations"}, {"formula": "Ge", "share_of_atoms": 0.059}], "energy_above_that_mixture_meV_per_atom": 52}, "structure": {"cell": {"a": 7.756, "c": 5.382}, "sites": [["Ta", "2c", "1/3", "2/3", 0], ["Ta", "2d", "1/3", "2/3", 0.5], ["Ta", "6k", 0.2621, 0, 0.2767], ["Ge", "1a", 0, 0, 0], ["Ge", "6k", 0.3925, 0, 0.7551]], "relaxed_in": "r²SCAN", "before_relaxation": {"source": "a guess, made by putting other elements into another crystal's structure, and relaxing or resizing it with learned potentials", "space_group": "P-31m", "cell": {"a": 7.761, "c": 5.383}, "sites": [["Ta", "2c", "1/3", "2/3", 0], ["Ta", "2d", "1/3", "2/3", 0.5], ["Ta", "6k", 0.2607, 0, 0.2791], ["Ge", "1a", 0, 0, 0], ["Ge", "6k", 0.3925, 0, 0.7584]]}}, "notes_on_the_results": {"notes": ["The relaxed crystal is itself among the listed phases, one built by analogy with a form of Nb₁₀Ge₇.", "No lower state came from starting with parallel spins."]}, "run_times": {"relaxation_and_ground_state": ["The learned potential PET-MAD, first guess at the structure, which DFT may not use (17 atoms): 12 s on 4 vCPUs (AMD EPYC).", "r²SCAN single point, 2 runs (17 atoms): 15 s (175 k-points, light settings) and 24 s (45 k-points, spin-polarised) on 4 vCPUs (AMD EPYC).", "r²SCAN single point, 3 runs (17 atoms): from 9 s (324 k-points) to 12 s (175 k-points, spin-polarised, light settings) on 16 vCPUs (AMD EPYC), summing to 32 s.", "r²SCAN relaxation (17 atoms, 175 k-points, 5 steps): 12 s on 16 vCPUs (AMD EPYC).", "r²SCAN single point with band energies (17 atoms, 200 k-points, bands at 95 k-points): 16 s on 16 vCPUs (AMD EPYC).", "r²SCAN single point with density of states (17 atoms, 81 k-points, 648-point k-mesh for the density of states): 12 s on 16 vCPUs (AMD EPYC).", "r²SCAN+SOC single point with density of states (17 atoms, 81 k-points, 648-point k-mesh for the density of states): 47 s on 16 vCPUs (AMD EPYC).", "Together these used 35 vCPU-minutes."]}}